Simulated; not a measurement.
{"formula": "CuPN2", "space_group": "I-42d", "property": "point defect", "of": {"defect": "interstitial N"}, "method": {"name": "r²SCAN supercell at one k-point, searched from several starting structures in PBEsol, corrected for its size, and set against HSE06's band edges", "program": "VASP 6.6.1, with our DFT code for the band edges and the permittivity, and pydefect 0.10.1 for the correction", "known_error": "This sort of defect wasn't checked systematically, but donors' levels deeper than 0.1 eV were 0.4 eV from measured ones on average, and anion vacancies' 0.6 eV; formation energies were 0.5 eV off for Schottky and Frenkel pairs, nearly all in halides, and a like calculation of neutral oxygen vacancies was 0.8 eV off."}, "notes": ["Charges from +3 to −3 were calculated, in a supercell of 96 atoms whose images lie 9.9 Å apart. There, at one mean-value k-point, away from Γ, VASP relaxed 25 defect structures with PBEsol, and then, with r²SCAN, the best at each charge that the defect held. A relaxation stops, often at its first step in the second functional, once it is predicted to gain under 4 meV more in the first or 8 meV in the second, and that gain is counted. One that runs out of steps may have up to 50 meV left. The size correction (after Kumagai and Oba) uses a static permittivity of 10.3 to 10.4 by axis.", "Aligned by the mean electrostatic potential, HSE06's valence-band top lies 1.15 eV below r²SCAN's, and its conduction-band bottom 0.01 eV below r²SCAN's, whose gap is 2.14 eV with the supercell's settings. Unless it is said below, a deep level stays put while those edges move, so its depth changes by that edge's shift.", "Each charge's spin was chosen in PBEsol, at a k-point that splits degenerate levels, so a higher one may be the true one. Only its likeliest places were calculated, so a lower one may have been missed. Only the nearest neighbours are listed, so longer bonds may be left out. HSE06 often makes so wide a gap too narrow, by a few tenths of an eV or, in the widest, by over 2 eV, so levels may lie further from one edge or both than is given, and one just inside the true gap may be missed. The edges' error also passes into the formation energies of charged states, and of those with a shallow or localised carrier.", "The remaining notes are on the crystal's structure and ground state.", "The gap in r²SCAN is typically 20 to 30% too narrow, by our tests."], "caution": "Some of these results are doubtful; see the notes after them.", "structure": {"cell": {"a": 4.461, "c": 7.692}, "sites": [["Cu", "4a", 0, 0, 0], ["P", "4b", 0, 0, 0.5], ["N", "8d", 0.3341, 0.25, 0.125]], "relaxed_in": "r²SCAN", "starting_structure": "a calculated one from the Materials Project"}, "values": {"host_band_gap_eV": 3.29, "stable_charges": null, "transition_levels": [{"charges": "+1/-1", "above_valence_band_eV": null, "below_conduction_band_eV": null}, {"charges": "-1/-2", "above_valence_band_eV": null, "below_conduction_band_eV": null}, {"charges": "-2/-3", "above_valence_band_eV": null, "below_conduction_band_eV": null}], "formation_energy_with_fermi_level_at_valence_band_top_eV": {"+1": null, "-1": null, "-2": 8.74, "-3": 11.82}, "formation_energy_with_fermi_level_in_mid_gap_eV": null, "growth_for_these_energies": {"chemical_potentials_from_elements_at_0_K_eV": {"N": 0.0}, "in_equilibrium_with": ["the phases into which the crystal would decompose, in its place", "elemental Cu", "solid P₃N₅ from the Materials Project"]}, "unpaired_electrons": {"+1": 0, "-1": 0, "-2": 1, "-3": 0}}, "ground_state": {"method": "r²SCAN", "program": "our DFT code", "energy_above_hull_meV_per_atom": 16, "magnetic_order": "none"}, "notes_on_the_results": {"notes": ["At a charge of −3, it has 2 P at 1.71 Å and 2 Cu at 1.93 Å. At a charge of −2, with one unpaired electron and 68% of the atoms' spin on one N and two Cu, it has 2 P at 1.73 Å and 2 Cu at 1.89 Å. At a charge of −1, it has 2 P at 1.76 Å and 2 Cu at 1.85 Å. At a charge of +1, it has 1 N at 1.33 Å.", "By these energies the crystal can't form from N₂ at 1000 K and 1 bar (−1.03 eV for N), so, of the growths that its competing phases allow, the one that needs the least of that gas is taken, whether or not it is the best. These energies put the crystal 14 meV per atom above its competing phases of other formulas, which is within the functional's error, so it is taken as level with them, which narrows the chemical potentials' range or fixes them.", "This method gives each carrier all of its band edge's move from r²SCAN to HSE06, or none of it, though a carrier may really take a part. Carriers that several atoms near the defect share are given none, which may leave the calculated state too low at a charge of +1, 0, −1 and −2. Carriers in a wide orbital are given all of it, which raises the calculated state by 4.6 eV at a charge of +3, and may be too much. So the energy at a charge of +3, +1, 0 or −1 turns on that, and isn't settled. That leaves the list of stable charges, the formation energy in mid-gap and the levels (+1/−1), (−1/−2) and (−2/−3) unsettled.", "These numbers aren't settled, and are only for information. With the Fermi level at the valence-band top, the formation energy came out at 7.05 eV at a charge of +3, 3.61 eV at +1, 5.12 eV at 0 and 6.53 eV at −1. In mid-gap the formation energy came out at 4.89 eV.", "At some charges this defect may be lower with a carrier that traps itself beside it, since such a trap wasn't sought at every charge. So the values that this is likeliest to change aren't given, and the others are for the structures that were found."]}, "run_times": {"this_property": ["Our DFT code, r²SCAN single point (8 atoms, 5×5×5 k-mesh): 5 s on 4 vCPUs (AMD EPYC).", "Our DFT code, HSE06 single point with band energies (8 atoms, 5×5×5 k-mesh, bands at 2 k-points): 12 s on 16 vCPUs (AMD EPYC).", "Our DFT code, r²SCAN single point with band energies (8 atoms, 245 k-points, bands at 4 k-points): 7 s on 4 vCPUs (AMD EPYC).", "Our DFT code, r²SCAN DFPT Γ-point phonons, permittivity and Born charges with their ground state (8 atoms, 200 k-points, further k-points of its own for the field's response): 14 s on 16 vCPUs (AMD EPYC).", "pydefect, finite-size charge corrections, 38 runs: 2 to 6 s each on 4 vCPUs (AMD EPYC), summing to 1.8 min.", "Its runs, timed or not, include those on the perfect crystal, and any on an element, but not those behind its hull of competing phases."]}}